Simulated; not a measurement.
{"formula": "MoAs2S", "space_group": "C2/m", "property": "Bader charges", "method": {"name": "r²SCAN, with Bader's analysis of the density", "program": "our DFT code", "known_error": "In our tests on over 100 crystals, our DFT code's and VASP's mean charges of an element differed by 0.01 e in the median, and by about 0.3 e at most, in perchlorates, where our DFT code's match a calculation with all the electrons."}, "notes": ["Sites are numbered by element in the order of the structure's list, and are given only where an element's atoms differ by 0.05 e or more.", "A Bader charge is not an oxidation state: in a salt it's usually smaller, and in an alloy it also counts how the atoms share the space.", "Our own script averages the atoms' charges, and gives any maximum of the density on a bond between two like atoms of a non-metal or metalloid to those atoms.", "Electrons between the atoms, as in an electride, count as an atom's unless the density has a maximum there."], "structure": {"cell": {"a": 16.654, "b": 3.064, "c": 6.314, "beta": 92.68}, "sites": [["Mo", "4i", 0.2446, 0, 0.3222], ["As", "4i", 0.0273, 0, 0.8239], ["As", "4i", 0.1717, 0, 0.9323], ["S", "4i", 0.3542, 0, 0.5819]], "relaxed_in": "r²SCAN", "starting_structure": "a calculated one from the Alexandria database"}, "values": {"mean_charges_e": {"Mo": 1.01, "As": -0.15, "S": -0.71}, "charges_of_unlike_sites_e": {"As1": 0.07, "As2": -0.37}, "mean_basin_volumes_Å3": {"Mo": 13.2, "As": 22.9, "S": 21.5}}, "ground_state": {"method": "r²SCAN", "program": "our DFT code", "energy_above_hull_meV_per_atom": 62, "magnetic_order": "none"}, "run_times": {"this_property": ["Our DFT code, r²SCAN single point with Bader charges (8 atoms, 640 k-points): 14 s on 16 vCPUs (AMD EPYC)."]}}